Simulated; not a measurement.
{"formula": "Bi2In2Se5", "space_group": "P-3m1", "property": "lattice thermal conductivity", "of": {"temperature_K": 300}, "method": {"name": "harmonic phonons by finite displacements in r²SCAN+rVV10", "program": "Our DFT code for the forces and phonopy 4.13 for the interpolation, with our own scripts for the force constants and sums", "known_error": "In our tests of r²SCAN, 11 of 136 crystals with a measured structure had an imaginary mode, and in 7 crystals whose lowest mode was at 20i to 73i cm⁻¹, VASP's lay within 9 cm⁻¹ of it."}, "notes": ["The electrons are smeared by 0.15 eV, which weakens any anomaly that comes from the Fermi surface.", "In a metal an imaginary mode can depend on the functional: in our test on a compound without moments, one of about 70i cm⁻¹ in r²SCAN was a real 75 in PBEsol.", "The k-points can move a metal's low modes far: in our tests a denser mesh raised one by half in one metal, and made a large imaginary one real in another.", "The vibrations are calculated without spin–orbit coupling, which can shift them with such heavy atoms."], "caution": "Some of these results are doubtful; see the notes after them.", "values": {"conductivity_W_per_m_K": null}, "structure": {"cell": {"a": 4.157, "c": 16.326}, "sites": [["Bi", "2c", 0, 0, 0.322], ["In", "2d", "1/3", "2/3", 0.1005], ["Se", "1a", 0, 0, 0], ["Se", "2d", "1/3", "2/3", 0.4157], ["Se", "2d", "1/3", "2/3", 0.799]], "relaxed_in": "r²SCAN+rVV10", "starting_structure": "a calculated one from the Alexandria database"}, "ground_state": {"method": "r²SCAN+rVV10", "program": "our DFT code", "energy_above_hull_meV_per_atom": 59, "magnetic_order": "none"}, "notes_on_the_results": {"notes": ["No conductivity was calculated, since the Boltzmann equation needs every phonon to be real.", "The imaginary modes weren't calculated again with more k-points, although too few can make one where the bands are steep.", "There are imaginary modes at 2 of the 4 wavevectors that were calculated. The lowest calculated mode is 37i cm⁻¹ at Γ. It has 93% of its kinetic energy on Se, and moves the atoms mostly along c. Se moves furthest. So the crystal, as calculated, would distort at 0 K, unless zero-point motion prevents it. Heat can make such a structure stable, which harmonic phonons can't show.", "The remaining notes are on the crystal's structure and ground state.", "Spin–orbit coupling takes the ground state's density of states at the Fermi level from 0.16 to 0.22 per eV per atom."]}, "run_times": {"this_property": ["Our DFT code, r²SCAN+rVV10 single point (9 atoms, 288 k-points): 25 s on 4 vCPUs (AMD EPYC).", "Our DFT code, r²SCAN+rVV10 single point, 36 runs: from 23 s (9 atoms, 288 k-points) to 1.7 min (18 atoms, 144 k-points) on 16 vCPUs, summing to 31 min.", "phonopy, phonon spectrum and thermal properties from given force constants (9 atoms): 2 s on 4 vCPUs (AMD EPYC).", "phonopy, phonon density of states from given force constants (9 atoms): 2 s on 4 vCPUs (AMD EPYC).", "Together these used 8.2 vCPU-hours."]}}